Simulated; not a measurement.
{"material": "amorphous SiO₂/largely crystalline HfO₂ with an oxide layer of 50% Mg and 50% Sm", "family": "dipole layers between amorphous silica and largely crystalline hafnia", "design": {"dopant": "Mg", "codopant": "Sm", "share": 50}, "added_cations_1e14_per_cm2": {"Mg": 3.63, "Sm": 3.63}, "method": "Learned potentials made this structure. NEP89 quenched the two films, and PET-MAD relaxed them, and then, with every mass set to 25 u, melted the middle of the stack at 5000 K, held it at 3200 K for 4.5 ps, cooled it to 1400 K in 9 ps and then to 100 K, and relaxed it. r²SCAN in our DFT code at 500 eV (PAW, Γ point, dipole correction) then relaxed it for up to 12 steps, towards 0.12 eV/Å. Atoms tagged 0 stayed where the potentials put them, and those tagged 2 moved as one body. The undoped stacks' and crystalline oxides' values were calculated beforehand in our DFT code, with the same PAW files. A threshold shift is the vacuum step of a blank, which is the same stack with a layer of HfO₂, less this stack's. The learned potential is poor for open 4f shells, so it melted Y in place of Sm, and only the DFT relaxation tells the two apart. There Sm is trivalent, with its 4f electrons held in the core, so their levels are left out of the gap.", "check_against_measurements": "This method missed its check: for six elements, differences between mean shifts were 0.32 V off, where 0.25 was allowed and predicting no change gives 0.44. That supports a large change's direction, and not its size. The other quantities are unchecked. No measured shift was compared for Sm.", "limits": "There is no silicon channel, gate metal or fixed charge, and the layer was put at the interface by hand. The potentials have no explicit long-range electrostatics. PET-MAD's energies favour large dipoles more than r²SCAN's do, so it probably exaggerates differences between layers. The slab's free faces can set its gap. The melt's height is fixed by an assumed volume for each oxide, which the added thickness mostly repeats.", "note": "This is one small glass. Its step scatters from glass to glass by 0.6 to 1.2 V, depending on the layer, so only the mean of many is a prediction. A state's shares are as our DFT code divides it among the atoms, and another division would give other shares.", "caution": "Some of these results are doubtful; see the notes after them.", "zero_of_the_shifts": "The blank only adds HfO₂ to HfO₂, which should shift nothing, yet its vacuum step lies 0.26 ± 0.05 V from that of the stack with no layer, for an unknown cause. So the zero of these shifts is unsure by about that much, and those from the blank were mostly more negative than the measured ones.", "threshold_shift_of_all_cells_V": {"mean": -0.436, "standard_error": 0.072, "cells": 128, "mean_from_the_stack_with_no_layer": -0.172}, "r2SCAN": {"vacuum_step_hafnia_less_silica_eV": -0.609, "slab_gap_eV": 4.126, "highest_filled_state_shares": {"O": 0.95, "Si": 0.0, "Hf": 0.05, "Sm": 0.0, "Mg": 0.0}, "lowest_empty_state_shares": {"O": 0.62, "Si": 0.07, "Hf": 0.06, "Sm": 0.08, "Mg": 0.16}, "threshold_shift_V": -1.319, "largest_force_left_eV_per_angstrom": 0.073, "dopants": {"Mg": {"effective_coordination_number": 3.86, "oxygen_bond_angstrom": 2.014, "share_of_its_oxygens_on_Si": 0.77, "share_of_its_oxygens_on_Hf": 0.31}, "Sm": {"effective_coordination_number": 5.01, "oxygen_bond_angstrom": 2.292, "share_of_its_oxygens_on_Si": 0.32, "share_of_its_oxygens_on_Hf": 0.63}}, "Si_O_Si_bridges": 42, "oxygens_on_one_Si": 12, "O_O_bonds": 0}, "structure_from_the_learned_potentials": {"cell_angstrom": [10.5, 10.5, 29.0], "elements": "O O O O Si O O Si Si Si O O Si O O O O Si Si O O O O O Si Si O Si O O O O O Si Si Si O Si Si Si Si O O O O O O Si O O O O O O O O O O Si Si Si O O Si O O Si O O O Si O O O O O Hf O O Hf O O O O Hf O O O O O O O Hf O Hf O Hf O O Hf O O Hf Hf Hf Hf O Hf Hf O O Hf O O Hf O O O O O O Hf Hf O Hf O O O O O Hf Hf Hf O O Hf O Hf O O Hf O O O Sm O Mg O O Sm O O Mg O Sm Sm Mg Mg O O O O", "tags": "101101000001100010010001011001010111111110001101100101011110111010010001211112222122122111112211122211121112211212122121211121121212222212211222111111111111111111", "positions_angstrom": [[10.198, 6.378, 10.592], [8.428, 9.501, 7.607], [1.241, 2.613, 9.817], [0.11, 7.343, 15.771], [6.46, 1.243, 6.131], [7.597, 10.317, 11.378], [7.334, 5.438, 5.848], [0.918, 10.482, 6.645], [5.293, 10.36, 8.376], [8.407, 6.592, 6.306], [3.147, 2.494, 6.214], [8.472, 5.441, 12.576], [8.497, 9.051, 10.902], [2.041, 4.934, 6.184], [6.105, 4.55, 8.098], [6.341, 0.931, 7.723], [5.29, 10.262, 9.986], [0.314, 2.493, 8.458], [7.405, 8.448, 8.303], [1.506, 0.166, 10.294], [0.814, 1.424, 7.367], [8.409, 8.034, 5.476], [5.873, 8.886, 7.914], [4.808, 5.173, 10.402], [0.693, 5.272, 7.052], [5.955, 10.141, 11.491], [5.472, 1.09, 12.109], [3.574, 0.929, 6.259], [9.287, 2.164, 8.851], [5.059, 2.704, 9.919], [3.861, 0.274, 7.735], [0.13, 10.464, 13.69], [2.281, 0.068, 5.747], [0.815, 9.449, 9.482], [1.955, 5.478, 12.405], [9.677, 5.177, 11.58], [3.23, 4.418, 12.607], [1.132, 6.6, 9.848], [8.926, 2.489, 10.407], [8.997, 2.86, 16.103], [1.672, 0.447, 13.677], [7.872, 6.982, 7.798], [10.147, 10.115, 5.696], [5.003, 0.852, 5.461], [5.626, 8.867, 12.397], [1.574, 8.134, 9.976], [0.218, 3.897, 7.716], [5.889, 2.424, 11.302], [1.82, 1.682, 12.472], [9.927, 5.966, 6.281], [1.153, 6.205, 8.279], [8.726, 8.118, 12.169], [7.592, 0.254, 5.47], [2.192, 5.89, 10.855], [3.555, 4.084, 8.224], [7.416, 2.348, 10.834], [2.864, 4.409, 15.58], [5.199, 6.25, 12.843], [1.036, 1.526, 11.03], [6.264, 4.364, 6.466], [4.756, 4.955, 12.03], [9.929, 1.61, 11.372], [9.796, 9.455, 10.041], [4.898, 4.13, 9.138], [9.328, 4.028, 10.534], [6.743, 2.852, 6.016], [3.355, 4.049, 6.599], [0.511, 4.715, 12.5], [0.94, 9.397, 7.849], [4.732, 4.597, 5.91], [8.635, 9.6, 5.998], [7.487, 8.284, 9.894], [4.575, 9.61, 21.724], [2.022, 1.371, 15.014], [9.868, 1.468, 16.045], [2.924, 7.728, 15.826], [9.864, 4.501, 18.236], [7.344, 0.864, 23.484], [2.046, 9.609, 21.518], [0.804, 2.611, 23.106], [7.344, 7.867, 23.495], [2.692, 9.772, 13.42], [7.344, 4.36, 23.49], [4.9, 4.365, 23.532], [4.639, 0.755, 18.413], [4.9, 7.859, 23.535], [4.579, 2.613, 21.719], [8.057, 7.892, 19.983], [8.509, 0.935, 19.827], [0.624, 2.93, 17.766], [3.25, 4.304, 19.716], [3.304, 6.144, 17.708], [6.049, 2.611, 23.112], [9.822, 9.61, 21.727], [1.876, 6.122, 15.916], [8.149, 2.774, 14.728], [7.13, 2.62, 19.305], [4.902, 0.863, 23.535], [7.295, 6.12, 21.534], [6.047, 9.61, 23.116], [0.726, 4.463, 19.762], [5.991, 6.907, 17.925], [1.119, 1.084, 16.988], [0.799, 6.111, 23.108], [1.826, 2.686, 19.449], [1.925, 9.578, 19.364], [0.948, 0.856, 19.125], [3.461, 7.861, 22.003], [6.043, 6.112, 23.116], [0.82, 5.948, 17.711], [8.576, 9.137, 17.781], [8.708, 7.863, 22.017], [3.036, 2.159, 17.78], [7.294, 9.612, 21.53], [7.223, 6.101, 19.323], [4.578, 6.113, 21.716], [10.156, 4.365, 23.537], [8.735, 6.252, 17.956], [2.097, 7.864, 23.482], [5.709, 2.326, 17.727], [9.824, 6.115, 21.722], [2.051, 6.128, 19.405], [7.439, 9.784, 19.395], [3.299, 0.815, 19.956], [3.464, 4.362, 22.0], [3.28, 7.855, 19.795], [6.037, 4.403, 19.22], [2.05, 2.614, 21.518], [5.217, 8.432, 15.606], [2.097, 4.358, 23.475], [4.314, 8.012, 17.376], [3.466, 0.861, 22.001], [8.712, 4.363, 22.015], [10.157, 0.863, 23.535], [9.826, 2.615, 21.723], [0.802, 9.609, 23.108], [0.73, 7.871, 19.413], [8.714, 0.862, 22.012], [2.097, 0.859, 23.472], [6.037, 0.908, 19.815], [10.154, 7.912, 17.684], [2.048, 6.118, 21.522], [10.155, 7.859, 23.539], [7.299, 2.617, 21.529], [3.964, 8.111, 13.82], [5.854, 9.57, 18.03], [8.932, 0.873, 14.339], [0.786, 9.606, 17.373], [8.268, 9.648, 14.834], [4.356, 4.105, 17.759], [8.505, 4.353, 19.832], [8.359, 3.009, 17.613], [8.482, 4.986, 14.504], [2.048, 6.572, 13.584], [7.235, 8.308, 16.191], [9.758, 8.386, 14.066], [2.658, 3.101, 14.189], [7.089, 7.084, 12.837], [3.283, 9.76, 17.833], [5.663, 3.647, 12.345], [7.897, 6.876, 14.682], [9.72, 4.336, 15.984]]}, "structure_after_r2SCAN": {"cell_angstrom": [10.5, 10.5, 29.0], "elements": "O O O O Si O O Si Si Si O O Si O O O O Si Si O O O O O Si Si O Si O O O O O Si Si Si O Si Si Si Si O O O O O O Si O O O O O O O O O O Si Si Si O O Si O O Si O O O Si O O O O O Hf O O Hf O O O O Hf O O O O O O O Hf O Hf O Hf O O Hf O O Hf Hf Hf Hf O Hf Hf O O Hf O O Hf O O O O O O Hf Hf O Hf O O O O O Hf Hf Hf O O Hf O Hf O O Hf O O O Sm O Mg O O Sm O O Mg O Sm Sm Mg Mg O O O O", "tags": "101101000001100010010001011001010111111110001101100101011110111010010001211112222122122111112211122211121112211212122121211121121212222212211222111111111111111111", "positions_angstrom": [[10.146, 6.523, 10.445], [8.428, 9.501, 7.607], [1.314, 2.641, 9.731], [0.267, 7.845, 15.772], [6.46, 1.243, 6.131], [7.697, 10.497, 11.109], [7.334, 5.438, 5.848], [0.918, 10.482, 6.645], [5.293, 10.36, 8.376], [8.407, 6.592, 6.306], [3.147, 2.494, 6.214], [8.308, 5.52, 12.268], [8.564, 9.16, 10.804], [2.041, 4.934, 6.184], [6.105, 4.55, 8.098], [6.341, 0.931, 7.723], [5.275, 10.302, 9.979], [0.314, 2.493, 8.458], [7.405, 8.448, 8.303], [1.588, 0.205, 10.28], [0.814, 1.424, 7.367], [8.409, 8.034, 5.476], [5.873, 8.886, 7.914], [4.752, 5.203, 10.372], [0.693, 5.272, 7.052], [6.093, 10.263, 11.403], [5.625, 1.169, 12.096], [3.574, 0.929, 6.259], [9.287, 2.164, 8.851], [5.162, 2.736, 9.931], [3.861, 0.274, 7.735], [0.492, 10.853, 13.69], [2.281, 0.068, 5.747], [0.887, 9.504, 9.469], [1.888, 5.697, 12.448], [9.63, 5.334, 11.431], [3.19, 4.673, 12.672], [1.131, 6.67, 9.809], [9.003, 2.56, 10.424], [9.433, 3.279, 15.966], [2.023, 0.844, 13.569], [7.872, 6.982, 7.798], [10.147, 10.115, 5.696], [5.003, 0.852, 5.461], [5.913, 8.969, 12.308], [1.638, 8.183, 9.963], [0.218, 3.897, 7.716], [5.958, 2.551, 11.349], [2.035, 1.921, 12.276], [9.927, 5.966, 6.281], [1.153, 6.205, 8.279], [8.84, 8.288, 12.088], [7.592, 0.254, 5.47], [2.118, 5.936, 10.862], [3.555, 4.084, 8.224], [7.519, 2.635, 10.981], [3.246, 5.019, 15.559], [5.264, 6.383, 12.744], [1.14, 1.602, 10.969], [6.264, 4.364, 6.466], [4.726, 5.089, 12.005], [10.033, 1.671, 11.353], [9.861, 9.543, 9.953], [4.898, 4.13, 9.138], [9.568, 4.067, 10.464], [6.743, 2.852, 6.016], [3.355, 4.049, 6.599], [0.363, 5.093, 12.58], [0.94, 9.397, 7.849], [4.732, 4.597, 5.91], [8.635, 9.6, 5.998], [7.534, 8.307, 9.885], [4.993, 10.155, 21.543], [2.442, 1.797, 14.868], [10.287, 1.883, 15.948], [3.074, 8.279, 15.746], [10.219, 4.99, 18.063], [7.762, 1.408, 23.303], [2.464, 10.153, 21.337], [1.222, 3.155, 22.925], [7.761, 8.411, 23.314], [3.002, 10.138, 13.284], [7.761, 4.904, 23.309], [5.318, 4.909, 23.351], [5.001, 1.29, 18.223], [5.318, 8.403, 23.354], [4.997, 3.157, 21.538], [8.544, 8.412, 19.756], [8.892, 1.437, 19.634], [1.01, 3.435, 17.601], [3.639, 4.871, 19.563], [3.526, 6.722, 17.584], [6.467, 3.156, 22.932], [10.24, 10.154, 21.546], [2.086, 6.642, 15.87], [8.539, 3.115, 14.619], [7.524, 3.104, 19.137], [5.32, 1.407, 23.354], [7.713, 6.664, 21.354], [6.465, 10.155, 22.935], [1.098, 4.971, 19.603], [6.192, 7.266, 17.862], [1.547, 1.54, 16.9], [1.216, 6.656, 22.928], [2.241, 3.249, 19.27], [2.28, 10.101, 19.22], [1.358, 1.411, 19.001], [3.878, 8.405, 21.822], [6.461, 6.656, 22.935], [1.064, 6.503, 17.646], [8.824, 9.691, 17.569], [9.126, 8.407, 21.836], [3.421, 2.703, 17.582], [7.711, 10.157, 21.35], [7.58, 6.59, 19.194], [4.996, 6.657, 21.535], [10.574, 4.909, 23.356], [8.963, 6.72, 17.72], [2.515, 8.408, 23.301], [6.12, 2.833, 17.546], [10.242, 6.659, 21.542], [2.358, 6.668, 19.274], [7.779, 10.303, 19.214], [3.71, 1.358, 19.775], [3.882, 4.906, 21.82], [3.667, 8.439, 19.58], [6.456, 4.871, 19.165], [2.468, 3.158, 21.337], [5.509, 8.694, 15.508], [2.515, 4.902, 23.294], [4.584, 8.544, 17.292], [3.883, 1.406, 21.82], [9.129, 4.907, 21.834], [10.575, 1.407, 23.354], [10.244, 3.159, 21.542], [1.22, 10.153, 22.927], [1.086, 8.401, 19.348], [9.132, 1.406, 21.832], [2.515, 1.403, 23.291], [6.414, 1.432, 19.628], [10.395, 8.469, 17.676], [2.465, 6.662, 21.341], [10.572, 8.404, 23.358], [7.717, 3.161, 21.348], [4.179, 8.365, 13.724], [6.087, 9.997, 17.977], [9.276, 1.159, 14.364], [1.062, 10.1, 17.349], [8.604, 9.889, 14.62], [4.822, 4.765, 17.589], [8.913, 4.89, 19.662], [8.757, 3.488, 17.448], [8.816, 5.17, 14.215], [2.023, 6.883, 13.543], [7.616, 8.42, 16.025], [10.21, 8.696, 13.819], [3.162, 3.548, 14.381], [7.22, 7.208, 12.699], [3.547, 10.384, 17.585], [5.518, 3.716, 12.395], [8.145, 6.973, 14.465], [10.138, 4.755, 15.777]]}, "notes_on_the_results": {"known_limit": "Where our DFT code holds a lanthanide's 4f shell in the core, it uses pslibrary's PAW files with an added f projector. That projector was set by agreement with VASP, so a repeat in VASP isn't wholly independent. "}, "run_times": ["melt and quench of 2 cells with the learned potential PET-MAD, 64 runs (162 atoms): 2,073 to 5,385 s each on 4 vCPUs (AMD EPYC, Intel Xeon).", "r²SCAN relaxation in our DFT code, 128 runs (162 atoms): 126 to 837 s each on 16 vCPUs (AMD EPYC, Intel Xeon).", "HSE06 single point in our DFT code, 4 runs (162 atoms): 454 to 574 s each on 16 vCPUs (AMD EPYC)."]}